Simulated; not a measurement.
{"formula": "SrMgCuSi2", "space_group": "I-4m2", "property": "electric field gradients and quadrupole couplings", "method": {"name": "r²SCAN", "program": "dft", "known_error": "In our tests on 74 crystals, 83 quadrupole couplings of various elements lay typically 10% from the measured ones, and within 25% four times in five, though small ones can be far off."}, "notes": ["The gradients are for atoms at rest. Vzz is the tensor's principal value of largest size. A coupling is the size of eQVzz/h, for the isotope's tabulated quadrupole moment Q (Stone, IAEA, INDC(NDS)-0833, 2021)."], "caution": "Some of these results are doubtful; see the notes after them.", "structure": {"cell": {"a": 4.281, "c": 10.723}, "sites": [["Sr", "2a", 0, 0, 0], ["Mg", "2c", 0, 0.5, 0.25], ["Cu", "2d", 0, 0.5, 0.75], ["Si", "4e", 0, 0, 0.3886]], "relaxed_in": "r²SCAN", "starting_structure": "a calculated one from the Open Quantum Materials Database"}, "values": {"sites": {"Sr": {"Vzz_1e21_V_per_m2": 2.47, "asymmetry": 0.0, "isotope": "87Sr", "quadrupole_coupling_size_MHz": 18.2, "highest_NQR_line_MHz": 3.04}, "Mg": {"Vzz_1e21_V_per_m2": -0.83, "asymmetry": 0.0, "isotope": "25Mg", "quadrupole_coupling_size_MHz": 3.98, "highest_NQR_line_MHz": 1.19}, "Cu": {"Vzz_1e21_V_per_m2": -1.14, "asymmetry": 0.0, "Vzz_axis": "along c", "isotope": "63Cu", "quadrupole_coupling_size_MHz": 6.07, "highest_NQR_line_MHz": 3.03}, "Si": {"Vzz_1e21_V_per_m2": -2.48, "asymmetry": 0.23}}}, "ground_state": {"method": "r²SCAN", "program": "dft", "energy_above_hull_meV_per_atom": 68, "magnetic_order": "none"}, "notes_on_the_results": {"notes": ["By Löwdin's projections, Cu's d orbitals hold 9.74 electrons, and dxy + dx²−y² − (dxz + dyz)/2 − dz² is +0.02, with z along the axis of Vzz. These counts move charge from anions to cations, so they compare only between sites with like neighbours, and to about 0.03 electron. A positive imbalance makes Vzz more positive, but uneven p orbitals, which aren't counted, often outweigh it.", "At Sr, Mg and Si, a coarser mesh of k-points may change the gradient by up to a quarter, or by 0.04 × 10²¹ V/m² where it is small."]}, "run_times": {"this_property": ["r²SCAN single point with electric field gradients, 2 runs (5 atoms): 21 s (1,944 k-points) and 34 s (4,000 k-points) on 4 vCPUs (AMD EPYC).", "r²SCAN single point (5 atoms, 864 k-points): 13 s on 4 vCPUs (AMD EPYC).", "Together these used 4.5 vCPU-minutes."]}}